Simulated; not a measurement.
{"formula": "Sc3Ru2Ge3", "space_group": "Cmcm", "property": "Mössbauer parameters", "of": {"nucleus": "99Ru"}, "method": {"name": "r²SCAN", "program": "dft", "known_error": "In our tests its isomer shifts missed 11 measured ones by 0.06 mm/s on average, of a range of 1.9."}, "notes": ["The parameters are for atoms at rest. Velocities are for the γ ray of 89.4 keV. The coupling is eQVzz, for the excited level's tabulated quadrupole moment Q of +231 mb (Stone, IAEA, INDC(NDS)-0833, 2021).", "The isomer shift is against Ru metal, from the density at the nucleus by a straight line that is fitted to the measured shifts of 11 sites. Four of those are complex ions, which we calculated in salts of our own choice. We haven't compared this nucleus's calculated couplings with measured ones."], "values": {"sites": {"Ru": {"isomer_shift_mm_per_s": -0.34, "quadrupole_coupling_mm_per_s": -0.39, "Vzz_1e21_V_per_m2": -5.04, "asymmetry": 0.67, "Vzz_axis": "towards a neighbouring Ge"}}}, "structure": {"cell": {"a": 4.128, "b": 10.341, "c": 13.252}, "sites": [["Sc", "4c", 0, 0.1527, 0.25], ["Sc", "8f", 0, 0.422, 0.113], ["Ru", "8f", 0, 0.2856, 0.5838], ["Ge", "4c", 0, 0.8429, 0.25], ["Ge", "8f", 0, 0.1109, 0.0429]], "relaxed_in": "r²SCAN", "starting_structure": "a guess, made by putting other elements into another crystal's structure, and relaxing or resizing it with learned potentials"}, "ground_state": {"method": "r²SCAN", "program": "dft", "energy_above_hull_meV_per_atom": 48, "magnetic_order": "none"}, "notes_on_the_results": {"notes": ["By Löwdin's projections, Ru's d orbitals hold 7.54 electrons, and dxy + dx²−y² − (dxz + dyz)/2 − dz² is −0.10, with z along the axis of Vzz. These counts move charge from anions to cations, so they compare only between sites with like neighbours, and to about 0.03 electron. A positive imbalance makes Vzz more positive, but uneven p orbitals, which aren't counted, often outweigh it."]}, "run_times": {"this_property": ["r²SCAN single point with electric field gradients, 2 runs (16 atoms): 31 s (324 k-points) and 32 s (648 k-points) on 16 vCPUs (Intel Xeon).", "r²SCAN single point (16 atoms, 324 k-points): 13 s on 16 vCPUs (AMD EPYC).", "Together these used 20 vCPU-minutes."]}}